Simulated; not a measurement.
{"what": "Modifying a surface, as before an etch: added H, on bare 4H-SiC(11-20)", "coverage": "12 H atoms in the cell, which is 11.2 per nm², or 6 for each (1×1) cell of the unreconstructed face", "series": "The coverage changes, through 2, 4, 8, 12, 16, 20, 24 and 32 in the cell.", "method": "Plane-wave PAW DFT in our DFT code, with a smooth cutoff centred on 570 eV, a Γ-centred 3×3 mesh, a dipole correction, and Gaussian smearing of 0.02 eV, extrapolated to zero. Slabs and gases were relaxed in r²SCAN+rVV10. RPBE, rev-vdW-DF2 and HSE06 are single points on the r²SCAN+rVV10 structures and lattice, and of those only rev-vdW-DF2 has dispersion. The cell keeps the untreated lattice, so a modified layer can be strained. Energies have no zero-point, thermal or spin–orbit terms, and none is a barrier. Each slab's energy had a search for lower electronic states, spin-polarised ones included (a lighter one in HSE06). Each gas is the lowest of a few shapes, in each functional's own lowest spin, which needn't be the measured ground state.", "starting_surface": "C₅₆Si₅₆, over 107.2 Å². The slab was cut from the bulk crystal, with 7 atomic layers and a bare, relaxed back. The lowest 3 are held. The best arrangements from annealing with the learned potential PET-MAD-S were at most 0.01 eV lower in DFT.", "search": "Basin hopping with short anneals, on the learned potentials PET-MAD-XS and PET-MAD-S (1.6), which have no spin, tried 11,811 structures, with the added atoms on the surface, in its bonds and beneath it. The lowest structures with other added elements were also tried here, first on a learned potential. The surface's own atoms could move, but none was added or lost. A structure didn't count if a molecule had come off (but for a hydride that hydrogen bonds hold), if two like added atoms had bonded, if one lay among the held atoms, or if it stood over 6 Å above the starting top. DFT calculated 16 of them and relaxed 6, with PET-MAD-S choosing the optimiser's steps. DFT ranked them without spin, apart from the few that had a search for lower states, and then tried 3 of the others again with spin. The lowest in this cell needn't be the real surface's form, nor one that it can reach.", "known_errors": "This kind's check against measurements passed for structures, and missed for energies and levels. In r²SCAN+rVV10, 25 bond lengths of adatoms on metals, Si and Ge were off by a mean 1.3% (0.03 Å), and the commonest site was right in all 30 layers, though for I on Ni(100) the lowest structure was a rebuilt one, and not the measured overlayer. It overbound H, O, Cl and I on metals by a mean 12% of the bond to the free atom (0.41 eV in 14 cases, against a mark of 8%), and by 28% in the four with a halogen. On those 14, rev-vdW-DF2 erred by 12% and RPBE by 5%. They take the lowest calculated coverage, which can be below the measured one. In r²SCAN+rVV10, eight changes of a work function, ionisation energy or electron affinity were off by a mean 38% (0.51 eV, against a mark of 25%), and 11 of 12 measured signs were right. The largest error was 87% (2.6 eV), for O on diamond, where the search found a rebuilt layer that the real surface needn't have. No binding energy was checked on a semiconductor. Against nine measured enthalpies of reactions among main-group gases, the bare electronic energies were off by a mean 2% (0.16 eV) in r²SCAN+rVV10, 8% in RPBE, 5% in rev-vdW-DF2 and 2% in HSE06. Against four of tungsten's fluorides, which also lack spin–orbit coupling, r²SCAN+rVV10 overbound by a mean 7% (0.9 eV). Removal energies haven't been checked against measurements, and aren't etch rates. They can jump by several eV between coverages, with how well the hole heals. Of about 1,600 whose remaining atoms another calculation also reached, a fifth were over 10% lower with the rest in its lowest known form. RPBE's removal energies can be far below the others'. In one test each on Si, TiN and HfO₂, relaxing the slabs in RPBE at its own volume raised them by 1, 5 and 19% (up to 0.65 eV), which closed under a fifth of that difference. A second search, twice as hard and from another seed, ended over 0.05 eV a cell above or below the first in 3 of 78 plain overlayers, and in 33 of 76 rebuilt layers. Those 33 differed by a median 3% of the mean reaction energy (0.04 eV), and four by over 10%. On the same structures and one k-point, VASP differed from our DFT code by a mean 0.7% in both 173 reaction energies (0.01 eV) and 100 removal energies (0.03 eV).", "lowest_structure_in_r²SCAN+rVV10": "The added atoms lie on the surface, and break none of its back bonds.", "reaction_energies_eV (negative is downhill)": [{"reaction": "1/2 H₂(g) → H(surface)", "mean_from_the_starting_surface": {"r²SCAN+rVV10": -1.3, "RPBE": -1.1, "rev-vdW-DF2": -1.21, "HSE06": -1.3}, "methods_on_its_sign": "they agree", "mean_from_8_to_12_in_the_cell": {"r²SCAN+rVV10": -1.31, "RPBE": -1.11, "rev-vdW-DF2": -1.22, "HSE06": -1.31}}, {"reaction": "H(g) → H(surface)", "mean_from_the_starting_surface": {"r²SCAN+rVV10": -3.63, "RPBE": -3.39, "rev-vdW-DF2": -3.64, "HSE06": -3.56}, "methods_on_its_sign": "they agree"}], "taking_off_an_atom": {"about": "The energy to take one atom of the surface into the gas, alone or with ligands from within 5 Å. PET-MAD-S ranked up to 12 unlike atoms that have enough within that reach, mostly with only their own and the nearest others, and DFT relaxed what the easiest of those left behind. That had no further search, so each value is an upper bound on its reaction's energy in this cell. A lone atom was taken from a modified site. Bonds and moves are net changes, since a like atom can drop into the hole. Only these products were tried.", "from_this_surface": [{"leaves_as": "SiH(g)", "its_unpaired_electrons_in_r²SCAN+rVV10": 1, "energy_eV": {"r²SCAN+rVV10": 7.37, "RPBE": 5.97, "rev-vdW-DF2": 6.77, "HSE06": 7.05}, "methods_on_the_sign": "they agree", "bonds_cut": {"C–Si": 3, "C–H": 1}, "net_bonds_gained_by_the_rest": {"Si–Si": 1, "C–C": 2, "C–Si": -2}, "its_ligands": "It had none of its 1 ligand, and took 1 from other atoms.", "atoms_tried": 8, "largest_move_of_the_rest_Å": 2.14}, {"leaves_as": "SiH₄(g)", "its_unpaired_electrons_in_r²SCAN+rVV10": 0, "energy_eV": {"r²SCAN+rVV10": 7.76, "RPBE": 6.27, "rev-vdW-DF2": 7.23, "HSE06": 7.61}, "methods_on_the_sign": "they agree", "bonds_cut": {"C–Si": 3, "C–H": 2, "Si–H": 1}, "net_bonds_gained_by_the_rest": {"Si–Si": 1, "C–C": 2, "C–Si": -2}, "its_ligands": "It had 1 of its 4 ligands, and took 3 from other atoms.", "atoms_tried": 8, "largest_move_of_the_rest_Å": 2.43}, {"leaves_as": "CH₄(g)", "its_unpaired_electrons_in_r²SCAN+rVV10": 0, "energy_eV": {"r²SCAN+rVV10": 4.76, "RPBE": 3.36, "rev-vdW-DF2": 4.26, "HSE06": 4.54}, "methods_on_the_sign": "they agree", "bonds_cut": {"C–Si": 3, "Si–H": 2, "C–H": 1}, "net_bonds_gained_by_the_rest": {"Si–Si": 2}, "its_ligands": "It had 1 of its 4 ligands, and took 3 from other atoms.", "atoms_tried": 8, "largest_move_of_the_rest_Å": 0.55}], "from_the_starting_surface": [{"leaves_as": "Si(g)", "its_unpaired_electrons_in_r²SCAN+rVV10": 2, "energy_eV": {"r²SCAN+rVV10": 7.31, "RPBE": 6.17, "rev-vdW-DF2": 6.78, "HSE06": 7.17}, "methods_on_the_sign": "they agree", "bonds_cut": {"C–Si": 3}, "net_bonds_gained_by_the_rest": {"C–C": 2, "C–Si": -2}, "atoms_tried": 3, "largest_move_of_the_rest_Å": 2.42, "with_the_rest_in_its_lowest_known_form": {"about": "Another calculation reached a lower structure of the remaining atoms, by taking SiS off the surface with added S (1 in the cell). Getting there from this one may take several hops, which weren't calculated.", "energy_eV": {"r²SCAN+rVV10": 7.08, "RPBE": 5.91, "rev-vdW-DF2": 6.54, "HSE06": 6.98}}}]}, "the_modified_layer": {"about": "All in r²SCAN+rVV10, as means over each group. For the surface's own atoms, two numbers are the values before and after the modification. Bonds are judged by distance. A back bond joins two of the starting surface's atoms, other than H and terminal groups, and counts as broken once it's 25% longer or another atom has gone into it. ICOHP (more negative for a stronger covalent bond, and not a bond energy) and the bond order ICOBI come from our DFT code's own, still provisional projection, and compare only between bonds of the same elements. Bader's charges are left out where their basins are in doubt. Löwdin's depend on the projection, and show only trends.", "added_atoms": [{"atoms": "6 H, bonded to 1 C", "height_over_those_Å": 0.9, "Bader_charge_e": 0.04, "Löwdin_charge_e": 0.22, "H–C": {"length_Å": 1.098, "ICOHP_eV": -8.04, "ICOBI": 0.9}}, {"atoms": "6 H, bonded to 1 Si", "height_over_those_Å": 1.23, "Bader_charge_e": -0.71, "Löwdin_charge_e": -0.12, "H–Si": {"length_Å": 1.489, "ICOHP_eV": -6.35, "ICOBI": 0.89}}], "lowest_and_highest_added_atom_over_the_starting_top_Å": [0.84, 1.21], "mean_distance_to_the_nearest_like_added_atom_Å": {"H": 2.38}, "the_surface's_atoms": [{"atoms": "6 C, bonded to 1 H of the added atoms", "rise_Å": -0.02, "Bader_charge_e": [-2.77, -2.2], "change_of_Löwdin_charge_e": 0.09, "back_bonds_an_atom": {"before": 3.0, "kept": 3.0}, "kept_back_bonds": {"to": "Si", "length_Å": [1.795, 1.872], "ICOHP_eV": [-8.58, -7.22], "ICOBI": [1.025, 0.853]}}, {"atoms": "6 Si, bonded to 1 H of the added atoms", "rise_Å": 0.22, "Bader_charge_e": [2.75, 2.89], "change_of_Löwdin_charge_e": -0.18, "back_bonds_an_atom": {"before": 3.0, "kept": 3.0}, "kept_back_bonds": {"to": "C", "length_Å": [1.794, 1.87], "ICOHP_eV": [-8.52, -7.08], "ICOBI": [1.028, 0.852]}}], "broken_back_bonds_in_the_cell": 0}, "levels_eV": {"about": "The edges are the highest filled and lowest empty levels on the mesh, from the vacuum over the top face. The whole slab's are often states of its untreated back, so the upper half's take only levels with a third or more of their weight above about the starting slab's middle, and can jump by 1 eV or more as a level crosses that share. They are a thin slab's, which may be surface states, and aren't the bulk's ionisation energy or electron affinity.", "edges": {"r²SCAN+rVV10": {"before": {"whole_slab": [-5.64, -4.63], "upper_half": [-5.64, -4.63]}, "after": {"whole_slab": [-4.97, -3.69], "upper_half": [-5.33, -2.94]}}, "HSE06": {"before": {"whole_slab": [-5.95, -4.39], "upper_half": [-5.95, -4.39]}, "after": {"whole_slab": [-5.31, -3.46], "upper_half": [-5.66, -2.64]}}}, "rise_of_the_vacuum_level_over_the_held_atoms'_potential": {"r²SCAN+rVV10": -0.79, "RPBE": -0.74, "rev-vdW-DF2": -0.81, "HSE06": -0.78}}, "other_structures": {"others_that_r²SCAN+rVV10_relaxed_to_within_0.01_to_0.2_eV_a_cell": 0, "some_with_other_sites_or_bonds (which needn't be the next lowest)": [{"r²SCAN+rVV10_energy_above_this_one_eV_a_cell": 0.76, "added_atoms": "7 H bonded to 1 C; 5 H bonded to 1 Si. Broken bonds of the surface's own: 1."}]}, "structure": {"about": "Relaxed in r²SCAN+rVV10, in Cartesian Å, and without its 64 deepest atoms.", "cell": [[10.652, 0.0, 0.0], [0.0, 10.068, 0.0], [0.0, 0.0, 29.0]], "added": ["H 9.96 5.49 12.50", "H 4.63 5.49 12.50", "H 8.18 2.97 12.49", "H 2.85 2.97 12.49", "H 0.68 0.48 12.49", "H 6.01 0.48 12.49", "H 10.16 7.81 12.14", "H 4.84 7.81 12.14", "H 3.05 0.26 12.14", "H 8.38 0.26 12.14", "H 0.49 2.81 12.13", "H 5.81 2.81 12.13"], "others": ["Si 0.02 5.03 11.28", "Si 5.35 5.03 11.28", "Si 3.55 2.52 11.26", "Si 8.87 2.52 11.26", "Si 5.32 0.01 11.26", "Si 10.64 0.01 11.26", "C 0.02 8.22 11.25", "C 5.34 8.22 11.25", "C 3.56 0.63 11.24", "C 8.89 0.63 11.24", "C 5.30 3.16 11.23", "C 10.62 3.16 11.23", "C 7.04 5.69 11.16", "C 1.72 5.69 11.16", "Si 6.97 7.40 11.02", "Si 1.65 7.40 11.02", "Si 2.67 5.03 9.74", "Si 7.99 5.03 9.74", "C 6.21 0.62 9.73", "C 0.89 0.62 9.73", "C 9.75 5.65 9.73", "C 4.43 5.65 9.73", "Si 2.66 0.01 9.73", "Si 0.89 2.52 9.73", "Si 7.98 0.01 9.73", "Si 6.22 2.52 9.73", "C 2.66 3.14 9.72", "C 7.99 3.14 9.72", "C 2.68 8.20 9.72", "C 8.00 8.20 9.72", "Si 4.43 7.52 9.72", "Si 9.76 7.52 9.72", "Si 0.01 5.03 8.19", "Si 5.33 5.03 8.19", "C 3.55 0.62 8.19", "C 8.87 0.62 8.19", "Si 3.55 2.51 8.19", "Si 8.88 2.51 8.19", "C 0.00 8.17 8.19", "C 5.33 8.17 8.19", "Si 10.65 10.06 8.19", "Si 5.32 10.06 8.19", "C 0.00 3.14 8.18", "C 5.33 3.14 8.18", "C 7.11 5.64 8.17", "C 1.78 5.64 8.17", "Si 1.77 7.52 8.16", "Si 7.10 7.52 8.16"]}, "run_times": ["r²SCAN+rVV10 relaxation of the starting surface in our DFT code, with other functionals' single points (112 atoms): 855 s on 16 vCPUs (Intel Xeon).", "r²SCAN+rVV10 relaxations of a gas in our DFT code, with other functionals' single points, 6 runs (1 to 5 atoms): 29 to 682 s each on 8 vCPUs (AMD EPYC).", "relaxations with the treatment undone, on the learned potential PET-MAD-S (1.6): 50 s on 16 vCPUs (Intel Xeon).", "r²SCAN+rVV10 relaxations of the surfaces that products leave behind, in our DFT code, with other functionals' single points, 3 runs (111 to 122 atoms): 3,447 to 15,707 s each on 16 vCPUs (AMD EPYC 9755, Intel Xeon).", "HSE06 single points in our DFT code, from r²SCAN+rVV10's states, 3 runs (112 to 124 atoms): 40 to 107 s each on one H100.", "basin hopping on the learned potentials PET-MAD-XS and PET-MAD-S (1.6), 2 runs (124 atoms): 2,847 to 2,979 s each on 16 vCPUs (AMD EPYC).", "r²SCAN+rVV10 relaxations of a coverage's candidates in our DFT code, with other functionals' single points, 2 runs (124 atoms): 2,219 to 2,791 s each on 16 vCPUs (AMD EPYC 9755, Intel Xeon).", "relaxations with a learned potential, and not DFT (124 atoms): 1 s on one shared H100."]}